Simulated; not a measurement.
{"formula": "SrNb4O6", "space_group": "P4/mmm", "property": "surface energy and work function", "of": {"face": "(1 0 1)", "terminations": ["Sr (out of SrNb), with O (out of NbO2) at 0.46 Å and NbO2 at 1.01 Å beneath it as cut", "NbO (out of NbO2), with Nb (out of SrNb) at 0.51 Å, NbO2 at 1.04 Å and SrNb at 1.56 Å beneath it as cut"]}, "method": {"name": "r²SCAN on a slab", "program": "dft", "known_error": "In our r²SCAN tests, work functions were 0.2 eV too low on average and up to 0.7 (37 faces of 16 crystals), and five elements' mean surface energies within 21% of measurement; compounds' are untested."}, "notes": ["The surface stress is rough: in our test on one face of a metal, it went from 0.8 to 1.9 N/m with the mesh and the thickness.", "The cut isn't flat, but goes round some atoms.", "The slab's two sides differ, so its energy and stress are their means, and any pair of numbers is in the order of the terminations.", "The slab is bare and stoichiometric. A learned potential (PET-OMat) chose its cut and starting positions, from which r²SCAN relaxed it, with its middle held. A reconstruction may have been missed, and no other thickness was tried."], "caution": "The crystal's structure or ground state is in some doubt; see the notes after the results.", "values": {"mean_surface_energy_J_per_m2": 1.51, "work_function_eV": [2.13, 2.94], "mean_tensile_surface_stress_averaged_over_directions_N_per_m": 2.2, "outer_atoms_move_out_from_slab_middle_A": [{"Sr": -0.24}, {"Nb": -0.06, "O": 0.27}]}, "structure": {"cell": {"a": 4.172, "c": 16.238}, "sites": [["Sr", "2g", 0, 0, 0.125], ["Nb", "1c", 0.5, 0.5, 0], ["Nb", "1d", 0.5, 0.5, 0.5], ["Nb", "2h", 0.5, 0.5, 0.2485], ["Nb", "4i", 0, 0.5, 0.3685], ["O", "2e", 0, 0.5, 0.5], ["O", "2f", 0, 0.5, 0], ["O", "2g", 0, 0, 0.3738], ["O", "2h", 0.5, 0.5, 0.119], ["O", "4i", 0, 0.5, 0.2378]], "relaxed_in": "r²SCAN", "starting_structure": "a calculated one from the Materials Project", "slab": {"atoms": 66, "thickness_A": 12.1, "surface_cell": {"a": 4.17, "b": 16.77, "gamma": 90.0}}}, "ground_state": {"method": "r²SCAN", "program": "dft", "energy_above_hull_meV_per_atom": 12, "magnetic_order": "none"}, "notes_on_the_results": {"notes": ["The cut breaks 14.3 Sr–O (2.78 to 2.95 Å), 11.4 Nb–Nb (2.85 to 2.99 Å) and 10.0 Nb–O (2.09 to 2.10 Å) bonds per nm², for the two new faces together.", "The remaining notes are on the crystal's structure and ground state.", "Another structure of this formula, in space group P4/mmm too but with its atoms arranged differently, lies 7 meV per atom below the crystal."]}, "run_times": {"this_property": ["The learned potential PET-OMat, first guess at the structure, which DFT may not use (22 atoms): 5 s on 4 vCPUs (AMD EPYC).", "The learned potential PET-OMat, screening and relaxations of candidate slabs, 4 runs: from 33 s (at most 112 atoms, 1 face) to 5.5 min (at most 112 atoms, 12 faces) on 16 vCPUs (AMD EPYC), summing to 8.9 min.", "r²SCAN relaxation in a fixed cell, 3 runs (cell with vacuum): from 50 s (44 atoms, 49 k-points, 5 steps) to 3.5 min (66 atoms, 27 k-points, 9 steps) on 16 vCPUs (AMD EPYC), summing to 5.5 min.", "r²SCAN single point, 6 runs: from 23 s (22 atoms, 832 k-points) to 3.7 min (66 atoms, 52 k-points, cell with vacuum) on 16 vCPUs (AMD EPYC), summing to 7.8 min.", "Together these used 5.9 vCPU-hours.", "These runs were for 3 cuts of its faces together."]}}